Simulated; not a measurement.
{"material": "amorphous SiO₂/largely crystalline HfO₂ with an oxide layer of 75% Mo and 25% Pa", "family": "dipole layers between amorphous silica and largely crystalline hafnia", "design": {"dopant": "Pa", "codopant": "Mo", "share": 75}, "added_cations_1e14_per_cm2": {"Mo": 5.44, "Pa": 1.81}, "method": "Learned potentials made this structure. NEP89 quenched the two films, and PET-MAD relaxed them, and then, with every mass set to 25 u, melted the middle of the stack at 5000 K, held it at 3200 K for 4.5 ps, cooled it to 1400 K in 9 ps and then to 100 K, and relaxed it. r²SCAN at 500 eV (PAW, Γ point, dipole correction) then relaxed it for up to 12 steps, towards 0.12 eV/Å. Atoms tagged 0 stayed where the potentials put them, and those tagged 2 moved as one body. The undoped stacks' and crystalline oxides' values were calculated beforehand in the DFT code, with the same PAW files. A threshold shift is the vacuum step of a blank, which is the same stack with a layer of HfO₂, less this stack's.", "check_against_measurements": "This method missed its check: for six elements, differences between mean shifts were 0.32 V off, where 0.25 was allowed and predicting no change gives 0.44. That supports a large change's direction, and not its size. The other quantities are unchecked. No measured shift was compared for Mo. No measured shift was compared for Pa.", "limits": "There is no silicon channel, gate metal or fixed charge, and the layer was put at the interface by hand. The potentials have no explicit long-range electrostatics. PET-MAD's energies favour large dipoles more than r²SCAN's do, so it probably exaggerates differences between layers. The slab's free faces can set its gap. The melt's height is fixed by an assumed volume for each oxide, which the added thickness mostly repeats.", "note": "This is one small glass. Its step scatters from glass to glass by 0.6 to 1.2 V, depending on the layer, so only the mean of many is a prediction. A state's shares are as the DFT code divides it among the atoms, and another division would give other shares.", "zero_of_the_shifts": "The blank only adds HfO₂ to HfO₂, which should shift nothing, yet its vacuum step lies 0.26 ± 0.05 V from that of the stack with no layer, for an unknown cause. So the zero of these shifts is unsure by about that much, and those from the blank were mostly more negative than the measured ones. This layer's mean shift is negative from the blank and positive from the stack with no layer, so the calculation doesn't show which way it moves a threshold.", "threshold_shift_of_all_cells_V": {"mean": -0.238, "standard_error": 0.08, "cells": 124, "mean_from_the_stack_with_no_layer": 0.026}, "r2SCAN": {"vacuum_step_hafnia_less_silica_eV": -0.681, "slab_gap_eV": 1.593, "highest_filled_state_shares": {"O": 0.94, "Si": 0.0, "Hf": 0.06, "Mo": 0.0, "Pa": 0.0}, "lowest_empty_state_shares": {"O": 0.35, "Si": 0.0, "Hf": 0.04, "Mo": 0.61, "Pa": 0.0}, "threshold_shift_V": -1.149, "largest_force_left_eV_per_angstrom": 0.103, "dopants": {"Mo": {"effective_coordination_number": 3.94, "oxygen_bond_angstrom": 1.799, "share_of_its_oxygens_on_Si": 0.12, "share_of_its_oxygens_on_Hf": 0.6}, "Pa": {"effective_coordination_number": 6.06, "oxygen_bond_angstrom": 2.215, "share_of_its_oxygens_on_Si": 0.5, "share_of_its_oxygens_on_Hf": 0.17}}, "Si_O_Si_bridges": 42, "oxygens_on_one_Si": 13, "O_O_bonds": 0}, "structure_from_the_learned_potentials": {"cell_angstrom": [10.5, 10.5, 31.0], "elements": "O O Si O O Si O O O O Si Si O Si O O Si Si Si O Si O O O Si Si O O O O Si Si O O O O Si O O O O O Si O Si Si O Si O O O O Si O O O O O O O O Si O Si Si Si O O Si O O O O O Hf O O O O O O Hf Hf Hf Hf O Hf Hf O O O O O O O Hf O Hf O O O O O O Hf O Hf Hf O O Hf O Hf O O O O O Hf Hf Hf O O Hf O O O Hf O O O Hf Hf O O Hf O O O O Hf Hf O O Mo O O O O Mo O O O O O O O O Mo O O Pa O O O Mo Mo O O O Pa O Mo O O", "tags": "1001110011011110011100101001010001101000000101000011000101100111111101012112212121111221111122222121122112221122212211111111222211122122121122221111111111111111111111111111111", "positions_angstrom": [[8.744, 6.172, 13.328], [4.109, 6.675, 7.592], [1.584, 4.051, 8.115], [7.097, 3.505, 13.479], [8.223, 3.736, 9.641], [9.991, 5.189, 12.847], [2.352, 7.379, 5.839], [8.678, 5.124, 7.732], [3.036, 1.949, 10.278], [9.396, 2.036, 13.705], [1.629, 8.667, 6.559], [7.379, 6.494, 12.483], [6.829, 3.049, 18.08], [1.9, 8.925, 9.726], [6.538, 10.422, 12.171], [1.655, 8.47, 8.185], [7.398, 9.168, 8.648], [1.607, 7.157, 11.975], [7.814, 9.52, 11.673], [8.759, 4.576, 19.328], [3.836, 0.393, 6.417], [2.869, 3.189, 7.647], [0.593, 5.905, 11.933], [0.127, 3.354, 7.951], [10.08, 2.511, 17.0], [7.943, 5.652, 6.368], [7.91, 9.407, 5.548], [0.695, 9.759, 10.465], [6.96, 10.434, 7.728], [2.038, 7.496, 10.463], [5.672, 6.67, 8.012], [6.789, 10.482, 6.107], [5.194, 10.15, 5.867], [3.241, 9.805, 9.997], [1.222, 10.174, 15.784], [5.534, 3.272, 6.773], [0.342, 9.811, 12.08], [0.074, 8.82, 6.071], [6.182, 8.06, 8.707], [6.534, 6.389, 6.68], [7.602, 4.289, 5.496], [2.514, 9.981, 6.165], [3.943, 3.288, 6.418], [5.443, 0.892, 10.087], [9.007, 8.393, 6.274], [6.176, 1.677, 11.292], [3.984, 0.674, 8.022], [2.973, 6.073, 6.586], [8.116, 2.613, 7.399], [3.692, 1.853, 5.663], [3.61, 4.165, 11.73], [1.802, 4.202, 9.725], [9.042, 3.619, 8.246], [3.614, 4.779, 5.763], [7.008, 1.477, 5.463], [2.98, 6.958, 12.795], [8.846, 6.849, 5.721], [9.236, 9.936, 12.266], [9.287, 3.989, 12.057], [8.65, 8.45, 7.872], [5.913, 5.393, 8.98], [3.894, 0.744, 9.618], [7.78, 1.866, 11.56], [8.402, 2.804, 12.733], [2.427, 3.321, 10.942], [6.841, 4.522, 10.047], [7.27, 5.619, 11.145], [5.946, 3.355, 10.795], [7.038, 2.917, 6.233], [7.866, 9.668, 10.075], [1.665, 5.462, 7.337], [5.123, 1.762, 12.597], [0.424, 5.956, 25.531], [5.366, 7.142, 16.187], [5.586, 9.457, 20.087], [8.064, 7.697, 23.522], [5.344, 0.702, 23.717], [0.71, 5.503, 17.387], [8.109, 2.445, 25.477], [6.89, 9.645, 21.486], [0.419, 2.456, 25.536], [5.191, 5.57, 20.391], [2.643, 4.015, 21.466], [9.992, 5.67, 15.93], [0.885, 2.17, 13.822], [0.417, 9.459, 25.537], [6.816, 4.196, 25.104], [1.756, 4.247, 18.565], [4.391, 0.509, 19.824], [6.301, 5.746, 18.41], [9.575, 9.454, 21.873], [0.356, 2.805, 18.369], [8.064, 4.194, 23.519], [8.109, 9.442, 25.482], [5.344, 4.202, 23.714], [1.566, 7.707, 25.108], [0.094, 0.704, 23.72], [7.017, 7.655, 17.503], [2.814, 7.713, 23.521], [3.676, 7.065, 19.682], [3.96, 5.621, 21.918], [8.064, 0.694, 23.524], [5.344, 7.705, 23.716], [1.569, 2.011, 21.206], [3.192, 0.814, 21.315], [0.092, 7.706, 23.721], [4.228, 2.452, 24.003], [6.815, 7.697, 25.107], [2.951, 2.828, 17.375], [5.377, 0.908, 15.189], [1.564, 0.706, 25.111], [8.114, 5.941, 25.477], [9.48, 2.451, 24.006], [6.596, 4.298, 20.945], [5.668, 2.45, 25.531], [2.86, 9.458, 25.482], [1.254, 7.395, 21.017], [6.223, 7.264, 20.769], [8.454, 4.253, 21.407], [10.37, 0.747, 21.272], [8.057, 8.054, 21.35], [9.381, 2.455, 21.823], [6.91, 0.244, 18.821], [3.813, 7.256, 17.607], [2.815, 4.205, 23.518], [2.865, 5.957, 25.472], [2.862, 2.46, 25.48], [9.482, 5.951, 24.005], [3.89, 5.289, 14.633], [3.326, 5.316, 17.224], [9.055, 3.821, 16.684], [9.478, 9.454, 24.008], [6.813, 0.697, 25.108], [3.824, 9.155, 21.458], [5.671, 5.95, 25.528], [4.232, 5.953, 24.0], [5.344, 3.516, 15.873], [0.094, 4.201, 23.72], [5.323, 8.496, 18.273], [1.118, 4.634, 20.377], [1.569, 4.204, 25.106], [4.227, 9.454, 24.007], [5.666, 9.45, 25.535], [2.815, 0.711, 23.525], [2.402, 8.366, 20.323], [2.798, 7.92, 15.984], [3.728, 9.7, 13.632], [2.194, 8.466, 18.357], [9.473, 0.416, 19.57], [8.454, 10.334, 18.158], [0.142, 4.729, 14.267], [3.611, 4.258, 19.706], [9.031, 1.241, 17.116], [2.98, 2.927, 14.568], [6.08, 8.946, 14.293], [7.43, 8.019, 12.053], [6.001, 6.174, 13.299], [8.149, 6.114, 16.716], [5.305, 10.474, 13.784], [9.011, 6.097, 21.808], [0.805, 8.371, 12.668], [5.044, 3.963, 13.206], [1.574, 10.041, 20.576], [4.037, 2.51, 21.915], [10.25, 9.192, 17.8], [7.655, 4.495, 17.972], [0.998, 8.756, 16.647], [1.08, 0.438, 12.932], [7.877, 9.273, 16.733], [1.375, 3.04, 12.108], [4.304, 7.41, 14.334], [0.599, 2.416, 15.802], [3.651, 3.762, 16.064], [8.024, 8.411, 19.181], [0.058, 7.598, 15.608]]}, "structure_after_r2SCAN": {"cell_angstrom": [10.5, 10.5, 31.0], "elements": "O O Si O O Si O O O O Si Si O Si O O Si Si Si O Si O O O Si Si O O O O Si Si O O O O Si O O O O O Si O Si Si O Si O O O O Si O O O O O O O O Si O Si Si Si O O Si O O O O O Hf O O O O O O Hf Hf Hf Hf O Hf Hf O O O O O O O Hf O Hf O O O O O O Hf O Hf Hf O O Hf O Hf O O O O O Hf Hf Hf O O Hf O O O Hf O O O Hf Hf O O Hf O O O O Hf Hf O O Mo O O O O Mo O O O O O O O O Mo O O Pa O O O Mo Mo O O O Pa O Mo O O", "tags": "1001110011011110011100101001010001101000000101000011000101100111111101012112212121111221111122222121122112221122212211111111222211122122121122221111111111111111111111111111111", "positions_angstrom": [[8.81, 6.163, 13.236], [4.109, 6.675, 7.592], [1.584, 4.051, 8.115], [7.164, 3.563, 13.373], [8.196, 3.736, 9.632], [10.044, 5.12, 12.912], [2.352, 7.379, 5.839], [8.678, 5.124, 7.732], [3.037, 1.904, 10.257], [9.336, 1.964, 13.626], [1.629, 8.667, 6.559], [7.397, 6.45, 12.48], [6.694, 2.522, 17.878], [1.902, 8.848, 9.75], [6.585, 10.361, 12.209], [1.655, 8.47, 8.185], [7.398, 9.168, 8.648], [1.734, 7.103, 12.074], [7.826, 9.453, 11.652], [8.613, 3.595, 19.576], [3.836, 0.393, 6.417], [2.869, 3.189, 7.647], [0.821, 5.772, 12.186], [0.127, 3.354, 7.951], [10.153, 1.917, 17.107], [7.943, 5.652, 6.368], [7.91, 9.407, 5.548], [0.698, 9.663, 10.508], [6.96, 10.434, 7.728], [2.06, 7.427, 10.519], [5.672, 6.67, 8.012], [6.789, 10.482, 6.107], [5.194, 10.15, 5.867], [3.237, 9.745, 9.991], [1.193, 9.71, 16.12], [5.534, 3.272, 6.773], [0.348, 9.694, 12.122], [0.074, 8.82, 6.071], [6.182, 8.06, 8.707], [6.534, 6.389, 6.68], [7.602, 4.289, 5.496], [2.514, 9.981, 6.165], [3.943, 3.288, 6.418], [5.411, 0.801, 10.162], [9.007, 8.393, 6.274], [6.16, 1.618, 11.339], [3.984, 0.674, 8.022], [2.973, 6.073, 6.586], [8.116, 2.613, 7.399], [3.692, 1.853, 5.663], [3.592, 4.091, 11.77], [1.813, 4.175, 9.73], [9.042, 3.619, 8.246], [3.614, 4.779, 5.763], [7.008, 1.477, 5.463], [3.142, 7.05, 12.876], [8.846, 6.849, 5.721], [9.241, 9.812, 12.292], [9.368, 3.973, 12.008], [8.65, 8.45, 7.872], [5.913, 5.393, 8.98], [3.884, 0.688, 9.622], [7.777, 1.842, 11.492], [8.426, 2.799, 12.634], [2.418, 3.26, 10.942], [6.786, 4.463, 10.039], [7.14, 5.487, 11.224], [5.892, 3.28, 10.779], [7.038, 2.917, 6.233], [7.879, 9.687, 10.065], [1.665, 5.462, 7.337], [5.213, 1.735, 12.727], [0.331, 5.214, 25.806], [5.434, 6.861, 16.368], [5.682, 8.883, 20.354], [7.971, 6.955, 23.797], [5.25, -0.04, 23.992], [0.881, 4.856, 17.549], [8.015, 1.704, 25.752], [6.828, 8.908, 21.885], [0.325, 1.714, 25.811], [5.132, 4.918, 20.602], [2.628, 3.306, 21.701], [10.071, 5.132, 16.201], [0.805, 2.066, 13.802], [0.324, 8.717, 25.812], [6.723, 3.455, 25.379], [1.891, 3.576, 18.727], [4.366, -0.17, 20.177], [6.365, 5.134, 18.635], [9.516, 8.718, 22.128], [0.568, 2.113, 18.406], [7.971, 3.453, 23.794], [8.015, 8.7, 25.758], [5.25, 3.46, 23.989], [1.473, 6.965, 25.383], [0.0, -0.038, 23.995], [7.048, 7.076, 17.805], [2.721, 6.971, 23.796], [3.565, 6.361, 19.815], [3.906, 4.912, 22.144], [7.971, -0.048, 23.799], [5.25, 6.963, 23.991], [1.496, 1.296, 21.493], [3.104, 0.089, 21.627], [-0.002, 6.965, 23.996], [4.135, 1.71, 24.278], [6.721, 6.955, 25.382], [3.138, 2.37, 17.251], [5.939, 0.695, 15.319], [1.471, -0.035, 25.386], [8.02, 5.199, 25.752], [9.386, 1.709, 24.281], [6.466, 3.634, 21.235], [5.574, 1.708, 25.806], [2.766, 8.716, 25.757], [1.283, 6.687, 21.322], [6.164, 6.605, 20.989], [8.317, 3.5, 21.684], [10.302, 0.036, 21.574], [7.998, 7.321, 21.649], [9.286, 1.721, 22.104], [6.911, -0.299, 19.085], [3.829, 6.811, 17.779], [2.722, 3.463, 23.793], [2.771, 5.215, 25.747], [2.769, 1.718, 25.755], [9.388, 5.209, 24.28], [4.014, 5.214, 14.636], [3.477, 4.873, 17.33], [9.148, 3.267, 16.901], [9.384, 8.712, 24.284], [6.72, -0.045, 25.384], [3.77, 8.404, 21.742], [5.578, 5.208, 25.803], [4.138, 5.212, 24.275], [5.272, 3.165, 15.455], [0.0, 3.46, 23.995], [5.338, 7.88, 18.604], [1.166, 3.908, 20.508], [1.476, 3.462, 25.381], [4.134, 8.712, 24.282], [5.573, 8.708, 25.81], [2.721, -0.031, 23.8], [2.406, 7.674, 20.61], [2.883, 7.576, 16.158], [3.86, 9.736, 14.07], [2.199, 7.93, 18.57], [9.453, -0.148, 19.834], [8.461, 9.805, 18.394], [0.019, 4.476, 14.344], [3.648, 3.521, 19.912], [9.067, 0.687, 17.334], [2.685, 2.997, 14.593], [6.178, 8.741, 14.227], [7.421, 7.932, 11.912], [6.054, 6.17, 13.377], [8.255, 5.565, 17.034], [5.494, 10.39, 13.914], [8.91, 5.338, 22.048], [0.822, 8.266, 12.717], [5.117, 4.014, 13.178], [1.519, 9.322, 20.812], [3.96, 1.784, 22.184], [10.207, 8.651, 18.089], [7.664, 3.857, 18.12], [1.016, 8.284, 16.967], [1.076, 0.316, 12.992], [7.878, 8.698, 17.015], [1.349, 2.893, 12.061], [4.404, 7.362, 14.531], [0.518, 1.876, 15.788], [3.65, 3.492, 16.016], [7.959, 7.844, 19.494], [0.144, 7.055, 15.934]]}, "run_times": ["melt and quench of 2 cells with the learned potential PET-MAD, 64 runs (175 atoms): 2,319 to 5,600 s each on 4 vCPUs (AMD EPYC, Intel Xeon).", "r²SCAN relaxation, 127 runs (175 atoms): 278 to 2,631 s each on 16 vCPUs (AMD EPYC, Intel Xeon).", "HSE06 single point, 4 runs (175 atoms): 526 to 1,227 s each on 16 vCPUs (AMD EPYC, Intel Xeon)."]}